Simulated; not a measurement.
{"formula": "WSeS", "space_group": "P-3m1", "property": "point defect", "of": {"defect": "Se on W's site"}, "method": {"name": "r²SCAN+rVV10 supercell at one k-point, searched from several starting structures in PBEsol, corrected for its size, and set against HSE06's band edges", "program": "VASP 6.6.1, with our DFT code for the band edges and the permittivity, and pydefect 0.10.1 for the correction", "known_error": "This sort of defect wasn't checked systematically, but donors' levels deeper than 0.1 eV were 0.4 eV from measured ones on average, and anion vacancies' 0.6 eV; formation energies were 0.5 eV off for Schottky and Frenkel pairs, nearly all in halides, and a like calculation of neutral oxygen vacancies was 0.8 eV off."}, "notes": ["Charges from +2 to −2 were calculated, in a supercell of 54 atoms whose images lie 9.7 Å apart. There, at one mean-value k-point, away from Γ, VASP relaxed 18 defect structures with PBEsol, and then, with r²SCAN+rVV10, the best at each charge that the defect held. A relaxation stops, often at its first step in the second functional, once it is predicted to gain under 4 meV more in the first or 8 meV in the second, and that gain is counted. One that runs out of steps may have up to 50 meV left. The size correction (after Kumagai and Oba) uses a static permittivity of 5.9 to 14.1 by axis."], "caution": "Some of these results are doubtful; see the notes after them.", "structure": {"cell": {"a": 3.234, "c": 12.83}, "sites": [["W", "2d", "1/3", "2/3", 0.2402], ["Se", "2d", "1/3", "2/3", 0.6274], ["S", "2d", "1/3", "2/3", 0.879]], "relaxed_in": "r²SCAN+rVV10", "starting_structure": "a calculated one from the Materials Project"}, "values": {"host_band_gap_eV": 1.39, "stable_charges": [0, -1, -2], "transition_levels": [{"charges": "0/-1", "above_valence_band_eV": 0.72, "below_conduction_band_eV": 0.67}, {"charges": "-1/-2", "above_valence_band_eV": 1.31, "below_conduction_band_eV": 0.08}], "formation_energy_with_fermi_level_at_valence_band_top_eV": {"+2": 4.29, "+1": 3.98, "0": 3.75, "-1": 4.47, "-2": 5.78}, "formation_energy_with_fermi_level_in_mid_gap_eV": 3.75, "growth_for_these_energies": {"favours_the_defect": "most", "chemical_potentials_from_elements_at_0_K_eV": {"Se": 0.0, "W": -1.84}, "in_equilibrium_with": ["the phases into which the crystal would decompose, in its place", "elemental Se", "solid WS₂ from the Materials Project"]}, "opposite_growth": {"chemical_potentials_from_elements_at_0_K_eV": {"Se": -0.92, "W": 0.0}, "in_equilibrium_with": ["the phases into which the crystal would decompose, in its place", "elemental W", "solid WS₂ from the Materials Project"], "adds_to_formation_energy_eV": 2.76}, "unpaired_electrons": {"0": 0, "-1": 1, "-2": 0}, "capture_of_a_carrier": {"charge_before": -1, "captures": "hole", "zero_phonon_line_eV": 0.72, "relaxation_energy_eV": 0.04, "mean_phonon_energy_meV": null, "huang_rhys_factor": null, "classical_barrier_to_nonradiative_capture_eV": null, "emission_peak_if_radiative_eV": 0.68, "emission_width_at_300_K_eV": 0.1}}, "ground_state": {"method": "r²SCAN+rVV10", "program": "our DFT code", "energy_above_hull_meV_per_atom": 11, "magnetic_order": "none"}, "notes_on_the_results": {"notes": ["Aligned by the mean electrostatic potential, HSE06's valence-band top lies 0.21 eV below r²SCAN+rVV10's, and its conduction-band bottom 0.19 eV above r²SCAN+rVV10's, whose gap is 0.99 eV with the supercell's settings. These values leave out spin–orbit coupling, which narrows the ground state's gap by 0.05 eV. Unless it is said below, a deep level stays put while those edges move, so its depth changes by that edge's shift.", "No positive state was found to be stable in the gap (though the crossing (+1/0) lies only 0.22 eV inside the valence band).", "At a charge of 0, it has 2 S at 2.40 Å, 2 Se at 2.50 Å and 2 W at 2.73 Å, where W had 3 S at 2.41 Å and 3 Se at 2.52 Å (of which 1 Se is now 3.16 Å away and 1 S is now 2.95 Å away), and lies 0.7 Å off the site. At a charge of −1, with one unpaired electron and 66% of the atoms' spin on two W, it has 2 S at 2.38 Å, 2 Se at 2.53 Å and 2 W at 2.74 Å, where W had 3 S at 2.41 Å and 3 Se at 2.52 Å (of which 1 Se is now 3.18 Å away and 1 S is now 2.94 Å away), and lies 0.7 Å off the site. At a charge of −2, it has 2 S at 2.35 Å, 2 Se at 2.57 Å and 2 W at 2.75 to 2.78 Å, where W had 3 S at 2.41 Å and 3 Se at 2.52 Å (of which 1 Se is now 3.20 Å away and 1 S is now 2.91 Å away), and lies 0.7 Å off the site.", "These energies put the crystal 11 meV per atom above its competing phases of other formulas, which is within the functional's error, so it is taken as level with them, which narrows the chemical potentials' range or fixes them.", "At a charge of −1 the defect can capture a hole from the valence-band top, which frees 0.72 eV. The atoms then move, by 1.1 amu^½ Å in mass-weighted distance, and give 0.04 eV to phonons, so the emission peaks at 0.68 eV. They relax too little within the cell for the phonons' energy to be told from noise, but by a classical estimate the band is 0.10 eV wide at half its height at 300 K. As it came, that energy is 30 meV, for a Huang–Rhys factor of 1.3, which is only for information. The two states' parabolas cross 3.0 eV up, which is the classical barrier to capture without light. Any error in HSE06's gap passes into these energies. With so little relaxation the barrier can't be told from noise either. In our tests in GaN, this method's emission peaks were 0.15 to 0.9 eV too low.", "That near the conduction-band bottom, and at so high a charge, (−1/−2) may not lie in the gap at all, given the error of the correction for the cell's size.", "At a charge of +2 and +1, where it isn't stable, the last carriers may be the band's own, which only so small a cell holds near the defect. The level (−1/−2) lies inside r²SCAN's own conduction band, and would leave the gap if it moved with that edge to HSE06's. Only the nearest neighbours are listed, so longer bonds may be left out.", "The remaining notes are on the crystal's structure and ground state.", "Only estimates put some other structures of this formula higher, so one may still be lower. They rest on stored DFT results in VASP's r²SCAN+rVV10, shifted by a fit to the scale of our DFT code's r²SCAN+rVV10. Only the shift depends on structures that a learned potential relaxed.", "At its size, the gap in r²SCAN+rVV10 is typically 20 to 40% too narrow, by our tests, and can be under half the real one."]}, "run_times": {"this_property": ["Our DFT code, r²SCAN single point, 2 runs (6 atoms): 6 s (98 k-points) and 8 s (432 k-points) on 4 vCPUs (AMD EPYC).", "Our DFT code, r²SCAN single point with band energies, 4 runs (6 atoms): from 5 s (225 k-points, bands at 4 k-points) to 11 s (98 k-points, bands at 96 k-points) on 4 vCPUs (AMD EPYC), summing to 30 s.", "Our DFT code, HSE06 single point with band energies (6 atoms, 225 k-points, bands at 4 k-points): 71 s on 16 vCPUs (Intel Xeon).", "Our DFT code, r²SCAN DFPT Γ-point phonons, permittivity and Born charges with their ground state (6 atoms, 225 k-points, further k-points of its own for the field's response): 32 s on 4 vCPUs (AMD EPYC 9R45).", "pydefect, finite-size charge corrections, 17 runs: 2 to 5 s each on 4 vCPUs, summing to 44 s.", "Its runs, timed or not, include those on the perfect crystal, and any on an element, but not those behind its hull of competing phases."]}}